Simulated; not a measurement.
{"fragment": "H", "formula": "H", "covered_by": "Al(CH3)*, 6 in the cell, or 4.4 a nm²", "face": "γ-TiAl(110)", "about": "Part of a network of reactions for the thermal atomic layer deposition of TiAl on itself. The slab was cut from the crystal at rev-vdW-DF2's lattice (a = 2.808, c = 4.064 Å), and is 8.4 Å thick, with its lowest 57% of atoms held and Al outermost. Its indices are those of the usual four-atom cell, whose a is √2 times that one. In rev-vdW-DF2 it had the lowest surface energy, by only 1 to 3%, of 8 endings of 5 low-index faces that aren't polar, each in its smallest cell, at chemical potentials midway between those of the film's equilibria with its two neighbouring solids. In rev-vdW-DF2's tests of this slab with Cl, CO and an adatom, a finer k-mesh than the energies' moved an energy of adsorption by up to 0.02 eV (1.3%), a wider cell (where the site was the same) by 0.02 eV (1.4%), and more held layers by 0.09 eV (6.0%), where the percentages are of those energies' mean size. The film is taken to be this form of the crystal, though it may grow in another, or be amorphous. The clean slab has no moment in rev-vdW-DF2, but r²SCAN+rVV10 has a magnetic state that is 5 meV an atom lower, which isn't used.", "method": "Plane-wave PAW DFT in our DFT code. rev-vdW-DF2 made the structures and vibrations, from starts that learned potentials proposed, and r²SCAN+rVV10, optB88-vdW and RPBE are single points on those structures. optB88-vdW is close kin to rev-vdW-DF2, so their agreement shows little. RPBE has no dispersion, so it binds large fragments too weakly, to the slab and to each other. A star marks what is adsorbed. Energies are electronic, with no zero-point energy unless they say so. PET-MAD ran with D3 dispersion. The slab is Al48Ti36, with its lowest 48 atoms held, in a cell of 1.37 nm² by 25 Å, with a dipole correction. Its k-mesh is 2×2 shifted for structures and 3×3 for energies, which are extrapolated from a Gaussian smearing of 0.2 eV. Each energy had a search for lower electronic states. rev-vdW-DF2's also tested for a magnet, and the other methods have spin only where it found one. In a bond or a structure the slab's atoms are marked (s) and the layer's (l), and z is from the slab's highest atom under the layer alone. Atoms count as bonded within 1.22 times the sum of their covalent radii plus 0.1 Å, and hollows of different stacking aren't told apart. Wavenumbers are with the slab held still, so by the reduced mass the stretch of a bond to one of its atoms is too low, by up to about half where that atom is much the lighter. The layer is held still too, so the stretch of a heavy atom's bond to one of its light atoms can be several times too low. The layer's copies are spectators, and whatever the equation names is added to them. Every structure has that same count, which stay whole on the slab but are arranged anew, and its energy is taken against the layer alone, as its own search arranged it, which needn't be the lowest way. What is added can squeeze the spectators into the rest of a small cell, which can cost more than on a wide face at this coverage. Only a metal atom that is added, bare or in a complex, may bond to spectators, and not if one of its ligands is their like. Any other bond to one counts as another species, and so as another step. Whether such a layer would form, or last at a process's temperature, isn't tested here.", "the_layer_alone_in_rev-vdW-DF2": {"copies_by_their_bonds": {"Al to 4 Al and 1 Ti": 6}}, "known_errors": ["Against 9 binding energies of H, O and small molecules on Ru, Rh and Ir, derived from measurements, the mean absolute error was 0.33 eV (29% of the mean size) in rev-vdW-DF2, 0.49 (43%) in r²SCAN+rVV10, 0.33 (29%) in optB88-vdW and 0.29 (25%) in RPBE. In rev-vdW-DF2, all of them were too strong. RPBE's error is mostly that of NH₃ and two alkanes, which it binds too weakly or not at all. In rev-vdW-DF2, 7 differences between them of over 0.2 eV (0.61 on average) were 25% off, and 100% had the right sign. So rev-vdW-DF2 missed our pass mark (0.2 eV and 25%, with differences under 50% off and 85% right in sign). Trends between faces are barely tested. No measured case had a halogen, a precursor or a large ligand, or was on Mo or a compound.", "That check is of clean faces. Among spectators only two values were checked, water's binding among O on Ru and CO's barrier to burning among O on Rh (with 0.44 of a layer, against the measured 0.5), and the mean absolute error was 0.18 eV (20% of the mean size) in rev-vdW-DF2, 0.33 (37%) in r²SCAN+rVV10, 0.18 (21%) in optB88-vdW and 0.27 (30%) in RPBE. These are too few for a pass.", "A lower arrangement may exist. A fragment that is no step's reactant has seldom had such a start.", "Of 161 random states and tops on covered faces, a search twice as long from another seed found one lower by over 0.1 eV for 29 (18%), by 1.12 eV at most, and only a higher one for 25. It found one for 1 of the 2 that had none.", "In 14 random cases with no spin in the narrower cells, VASP's r²SCAN+rVV10 gave the saddles' heights over their two ends within 0.008 eV of this program's on average (1.0% of their mean size), and 0.04 eV at worst."], "search": "The learned potential PET-MAD relaxed 68 starts, and then 32 changes to the lowest. Some were set aside, as it bonded to a spectator (8 starts); a spectator broke up (2 starts). Another learned potential relaxed the lowest again. DFT relaxed 5 of the proposed structures.", "reaction": "0.5 H2(g) → H*", "its_energy_eV": {"covered": {"rev-vdW-DF2": 0.0, "r²SCAN+rVV10": -0.02, "optB88-vdW": 0.02, "RPBE": 0.18, "range": "0.20 eV, of values near zero (0.04 eV without RPBE)", "signs": "too near zero to tell"}, "clean": {"rev-vdW-DF2": -0.57, "r²SCAN+rVV10": -0.64, "optB88-vdW": -0.55, "RPBE": -0.4}}, "rise_from_the_clean_face_eV": {"rev-vdW-DF2": 0.57, "r²SCAN+rVV10": 0.62, "optB88-vdW": 0.57, "RPBE": 0.59, "range": "0.05 eV, 9% of their mean size (0.05 eV without RPBE)", "signs": "agree"}, "in_rev-vdW-DF2": {"bonded": "H to 1 Al and 2 Ti", "bonded_on_the_clean_face": "H to 1 Al and 2 Ti", "bonds_to_the_slab_Å": {"H1–Ti(s)": [1.87, 1.88], "H1–Al(s)": [1.97]}, "bader_charge_e": "not given, as its basins were doubtful", "work_function_eV": {"the_layer_alone": 4.02, "with_it": 4.01}, "wavenumbers_cm-1": "402 955 1344", "to_the_nearest_spectators_Å": ["H1–Al(l) 2.75", "H1–Al(l) 4.46", "H1–Al(l) 4.46"], "structure_Å": "H1 0.00 0.00 -0.04; Ti(s) 0.05 -1.45 -1.22; Ti(s) 0.04 1.36 -1.32; Al(s) -1.97 -0.03 0.01; Al(l) 0.06 -2.39 1.33; Al(l) -4.03 -1.37 1.31; Al(l) 0.07 4.26 1.29"}, "run_times": ["a search for a fragment's layers with the learned potential PET-MAD (204 atoms): 15,503 s on 16 vCPUs (AMD EPYC).", "anneals by molecular dynamics, and relaxations with a learned potential, and not DFT (114 atoms): 126 s on one shared H100.", "relaxations with a learned potential, and not DFT, 2 runs (114 to 115 atoms): 1 to 2 s each on one shared H100.", "rev-vdW-DF2 relaxation of a slab in our DFT code, 9 runs (114 to 115 atoms): 193 to 327 s each on 16 vCPUs (AMD EPYC, Intel Xeon).", "rev-vdW-DF2 single point on a slab in our DFT code, with a search for lower electronic states, 4 runs (114 to 115 atoms): 35 to 700 s each on 16 vCPUs (AMD EPYC, Intel Xeon).", "a search for a fragment's poses with the learned potential PET-MAD (85 atoms): 54 s on 16 vCPUs (AMD EPYC).", "a search for a fragment's poses among spectators with the learned potential PET-MAD (115 atoms): 589 s on 16 vCPUs (Intel Xeon).", "r²SCAN+rVV10 single point on a slab in our DFT code, with a search for lower electronic states, 2 runs (114 to 115 atoms): 135 to 450 s each on 16 vCPUs (AMD EPYC, Intel Xeon).", "optB88-vdW single point on a slab in our DFT code, with a search for lower electronic states, 2 runs (114 to 115 atoms): 48 to 85 s each on 16 vCPUs (AMD EPYC, Intel Xeon).", "RPBE single point on a slab in our DFT code, with a search for lower electronic states, 2 runs (114 to 115 atoms): 42 to 59 s each on 16 vCPUs (AMD EPYC).", "rev-vdW-DF2 force constants of an adsorbate by finite differences in our DFT code (115 atoms): 332 s on 16 vCPUs (Intel Xeon)."]}